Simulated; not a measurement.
{"material": "amorphous Nb₀.₈Hf₀.₂O₁.₇₅N₀.₄₄ on GaN", "family": "amorphous insulators on GaN and silicon carbide", "design": {"channel": "GaN", "host": "Nb", "guest": "Hf", "share": 0.2, "nitrogen": 0.2}, "what": "one cell of amorphous Nb₀.₈Hf₀.₂O₁.₇₅N₀.₄₄", "formula": "Hf6Nb25N13O55", "method": "Quenched from the melt with the learned potential PET-MAD, which also gave the vibrations, and relaxed with its cell in r²SCAN (our DFT code). The gap with vibrations is from one snapshot, so its difference from the gap at rest is noisy. A gap is at Γ. It passes over one filled level for every 20 anions, and up to as many empty ones that are spread over fewer than ten atoms. Our DFT code is version 0.2.0, and VASP is version 6.6.1, in our patched build r10. PET-MAD gives forces in two ways, as the gradient of its energy and by a quicker direct prediction, which needn't agree with it. This cell was quenched with the gradient, and the glasses in the method's own check against measurements with the direct forces. The optical permittivity is from r²SCAN in VASP.", "check_against_measurements": {"summary": "Barriers for holes were compared with 18 photoemission values from three groups, mostly of simple oxides on GaN. A change of insulator within one group's values was 0.63 eV off, against 1.03 eV for predicting no change, but among the metal oxides alone it was hardly better than predicting no change. Barriers for electrons failed the same check (1.6 eV off, no better than no change), and oxynitrides, the interface's own dipole and the other properties are unchecked.", "properties": {"barrier for holes": {"bar": "missed, with an error in a change of 0.63 eV, where 0.5 was allowed and predicting no change gives 1.03", "least_change_taken_as_resolved": "0.65 eV"}}, "failed": {"barrier for electrons": "an error in a change of 1.63 eV, against a bar of 0.50 and 1.60 for predicting no change"}}, "known_limit": "Against 12 measured cases on GaN and SiC, ten of this method's conduction edges were within about 0.8 eV, as often high as low. MgO's was about 3 eV too low, and that of an oxide of Al and Ti 1.5 eV too high. So a change in the barrier for electrons between insulators was no better than predicting none.", "caveats": ["By our own rule, a cell is partly crystallised if its cations' strongest Bragg peak is over half a perfect crystal's. Glassy ones have 0.15 to 0.4 of it, and some lie between.", "The hybrid's gaps of these glasses can miss those of real films by about 2 eV either way. Silica's is 9.9 eV against a measured 8.9 (Afanas'ev and Stesmans, 2000), and MgO's barriers on GaN are 2.3 eV for holes and 0.1 for electrons, against a measured 1.2 and 2.8 (Supardan and colleagues, 2019)."], "quench_ps": 14.1, "partly_crystallised": false, "density_g_cm3": 5.124, "optical_permittivity_zz": 5.148, "gap_ev": {"r2scan": 2.705, "hse06": 3.536, "dielectric_dependent_pbe0": 3.851, "dielectric_dependent_pbe0_with_vibrations": 3.848}, "cations": {"Hf": {"anions_around": 5.5, "median_bond_angstrom": 2.089}, "Nb": {"anions_around": 5.56, "median_bond_angstrom": 1.987}}, "largest_force_left_ev_angstrom": 0.038, "structure_from_learned_potential": {"lattice_angstrom": [[11.325, 0.0, 0.0], [0.0, 11.325, 0.0], [0.0, 0.0, 11.325]], "sites_fractional": [["O", 0.1906, 0.2765, 0.9635], ["O", 0.1361, 0.6624, 0.7754], ["O", 0.7957, 0.975, 0.3603], ["Hf", 0.8812, 0.4377, 0.9199], ["Hf", 0.9244, 0.2803, 0.1953], ["O", 0.2732, 0.5937, 0.5059], ["Nb", 0.891, 0.5717, 0.43], ["Nb", 0.4237, 0.0058, 0.0536], ["O", 0.5175, 0.367, 0.2984], ["O", 0.4717, 0.2032, 0.6004], ["Nb", 0.7271, 0.8293, 0.3144], ["N", 0.0271, 0.5992, 0.5399], ["O", 0.038, 0.4186, 0.8288], ["Nb", 0.38, 0.1539, 0.7525], ["O", 0.1846, 0.4318, 0.67], ["O", 0.1735, 0.4796, 0.2962], ["O", 0.4257, 0.7789, 0.4675], ["O", 0.6173, 0.0367, 0.5281], ["O", 0.7648, 0.0607, 0.7852], ["O", 0.592, 0.1633, 0.3196], ["Nb", 0.6371, 0.9307, 0.814], ["Nb", 0.0429, 0.552, 0.7099], ["O", 0.8139, 0.1422, 0.5693], ["N", 0.4972, 0.3072, 0.0295], ["O", 0.2622, 0.6991, 0.289], ["N", 0.8711, 0.2181, 0.3637], ["N", 0.1077, 0.223, 0.2105], ["O", 0.2984, 0.3752, 0.1605], ["Nb", 0.1457, 0.2734, 0.7801], ["O", 0.8242, 0.2765, 0.9002], ["Nb", 0.8892, 0.1262, 0.9028], ["O", 0.3688, 0.9769, 0.5973], ["Hf", 0.7004, 0.6348, 0.8121], ["O", 0.0952, 0.3017, 0.4338], ["Hf", 0.4417, 0.7623, 0.2911], ["Nb", 0.2131, 0.2994, 0.3077], ["Nb", 0.3525, 0.3565, 0.9816], ["O", 0.6491, 0.2702, 0.4946], ["O", 0.8486, 0.4469, 0.5505], ["Nb", 0.6, 0.5188, 0.2713], ["O", 0.2925, 0.0863, 0.1102], ["N", 0.0074, 0.6678, 0.3218], ["Nb", 0.6614, 0.1719, 0.6585], ["Nb", 0.9825, 0.208, 0.5108], ["Nb", 0.1403, 0.6857, 0.4212], ["Nb", 0.3303, 0.4772, 0.5936], ["O", 0.7999, 0.7199, 0.4174], ["O", 0.8903, 0.5804, 0.7802], ["O", 0.6675, 0.4461, 0.1513], ["O", 0.5526, 0.0842, 0.7638], ["O", 0.4162, 0.8708, 0.1557], ["N", 0.5816, 0.8409, 0.6838], ["N", 0.342, 0.5297, 0.9969], ["N", 0.7486, 0.8, 0.8764], ["O", 0.0117, 0.2688, 0.6592], ["O", 0.7505, 0.2367, 0.1452], ["Nb", 0.4669, 0.2719, 0.4442], ["Hf", 0.1877, 0.9785, 0.5956], ["O", 0.5351, 0.9203, 0.9376], ["O", 0.3885, 0.5684, 0.7286], ["Nb", 0.6813, 0.4326, 0.582], ["O", 0.6998, 0.5096, 0.4019], ["N", 0.3407, 0.3072, 0.8077], ["N", 0.2212, 0.1428, 0.6903], ["O", 0.3483, 0.1962, 0.3427], ["O", 0.1239, 0.9072, 0.7389], ["O", 0.0614, 0.0653, 0.5078], ["O", 0.5003, 0.4345, 0.5368], ["O", 0.6581, 0.5795, 0.6526], ["O", 0.4342, 0.583, 0.2327], ["O", 0.1383, 0.6147, 0.1013], ["O", 0.7262, 0.5148, 0.9259], ["O", 0.6125, 0.6927, 0.2634], ["O", 0.3627, 0.0652, 0.8937], ["O", 0.9149, 0.4621, 0.3014], ["O", 0.5767, 0.8855, 0.363], ["O", 0.5416, 0.6673, 0.8938], ["Nb", 0.7377, 0.1278, 0.405], ["Nb", 0.5103, 0.9023, 0.5456], ["O", 0.5438, 0.0973, 0.1088], ["N", 0.678, 0.3256, 0.7128], ["O", 0.3155, 0.3525, 0.4766], ["N", 0.9574, 0.4223, 0.0823], ["Nb", 0.5929, 0.2593, 0.1644], ["O", 0.8737, 0.972, 0.9833], ["Nb", 0.3862, 0.6386, 0.8772], ["Nb", 0.8484, 0.8144, 0.0066], ["O", 0.9498, 0.1549, 0.0684], ["Hf", 0.1303, 0.1305, 0.0424], ["N", 0.0434, 0.1458, 0.8574], ["O", 0.1539, 0.8343, 0.4871], ["O", 0.3001, 0.7796, 0.9076], ["O", 0.9981, 0.768, 0.9365], ["Nb", 0.2726, 0.5482, 0.1779], ["O", 0.1382, 0.9537, 0.9885], ["O", 0.8779, 0.6574, 0.0935], ["Nb", 0.9882, 0.5667, 0.1682], ["Nb", 0.1397, 0.8315, 0.8836], ["O", 0.7623, 0.8451, 0.1552]]}, "structure_after_r2scan": {"lattice_angstrom": [[11.233, 0.022, -0.102], [0.022, 11.497, 0.081], [-0.102, 0.081, 11.182]], "sites_fractional": [["O", 0.189, 0.2713, 0.9675], ["O", 0.153, 0.6571, 0.7838], ["O", 0.7916, 0.9732, 0.3639], ["Hf", 0.8852, 0.4358, 0.9155], ["Hf", 0.9242, 0.2802, 0.1957], ["O", 0.2749, 0.5978, 0.5019], ["Nb", 0.8925, 0.5692, 0.4307], ["Nb", 0.4261, 0.0069, 0.0563], ["O", 0.5197, 0.3685, 0.2922], ["O", 0.4681, 0.2096, 0.6002], ["Nb", 0.729, 0.8256, 0.3205], ["N", 0.0316, 0.5999, 0.5415], ["O", 0.0468, 0.4196, 0.829], ["Nb", 0.3762, 0.151, 0.751], ["O", 0.1845, 0.4317, 0.6589], ["O", 0.1642, 0.4788, 0.2845], ["O", 0.4105, 0.7927, 0.4675], ["O", 0.611, 0.043, 0.5257], ["O", 0.7621, 0.0607, 0.7893], ["O", 0.5894, 0.1657, 0.3186], ["Nb", 0.6376, 0.9308, 0.8162], ["Nb", 0.0513, 0.5548, 0.7146], ["O", 0.8132, 0.1398, 0.5705], ["N", 0.498, 0.3096, 0.024], ["O", 0.2579, 0.6996, 0.2854], ["N", 0.8695, 0.2155, 0.3641], ["N", 0.1069, 0.2202, 0.2134], ["O", 0.2982, 0.3753, 0.1586], ["Nb", 0.1396, 0.2656, 0.78], ["O", 0.8303, 0.2758, 0.8977], ["Nb", 0.8892, 0.1248, 0.9073], ["O", 0.3648, 0.9856, 0.599], ["Hf", 0.7007, 0.635, 0.8133], ["O", 0.0958, 0.3016, 0.4345], ["Hf", 0.4388, 0.7619, 0.2942], ["Nb", 0.2143, 0.3001, 0.3055], ["Nb", 0.3479, 0.3565, 0.9795], ["O", 0.6517, 0.272, 0.4932], ["O", 0.8517, 0.4455, 0.5542], ["Nb", 0.6005, 0.5214, 0.2691], ["O", 0.2976, 0.0877, 0.1166], ["N", 0.0038, 0.6671, 0.3198], ["Nb", 0.6604, 0.173, 0.6603], ["Nb", 0.9821, 0.2094, 0.5097], ["Nb", 0.1393, 0.6913, 0.4201], ["Nb", 0.3291, 0.4776, 0.5887], ["O", 0.8005, 0.7176, 0.4268], ["O", 0.8969, 0.5833, 0.7802], ["O", 0.6704, 0.4547, 0.1491], ["O", 0.5491, 0.0842, 0.7633], ["O", 0.4179, 0.8735, 0.1607], ["N", 0.5771, 0.845, 0.6844], ["N", 0.338, 0.5282, 0.9935], ["N", 0.7485, 0.7991, 0.8775], ["O", 0.0037, 0.2684, 0.6637], ["O", 0.7502, 0.2426, 0.1393], ["Nb", 0.4702, 0.2748, 0.4419], ["Hf", 0.1842, 0.978, 0.5928], ["O", 0.5362, 0.9214, 0.9403], ["O", 0.3905, 0.5603, 0.7261], ["Nb", 0.6829, 0.4319, 0.5832], ["O", 0.7028, 0.5113, 0.4026], ["N", 0.3344, 0.3021, 0.8067], ["N", 0.2156, 0.1424, 0.686], ["O", 0.3487, 0.1959, 0.345], ["O", 0.129, 0.9053, 0.7402], ["O", 0.0565, 0.0667, 0.5051], ["O", 0.5045, 0.434, 0.5325], ["O", 0.6605, 0.5763, 0.6533], ["O", 0.4304, 0.583, 0.2377], ["O", 0.1363, 0.6181, 0.0956], ["O", 0.728, 0.5099, 0.9212], ["O", 0.6111, 0.6939, 0.2651], ["O", 0.3584, 0.0634, 0.8944], ["O", 0.9148, 0.4604, 0.303], ["O", 0.5773, 0.8797, 0.3705], ["O", 0.5379, 0.6619, 0.8897], ["Nb", 0.7356, 0.1248, 0.4059], ["Nb", 0.5056, 0.9089, 0.5443], ["O", 0.5467, 0.1001, 0.1068], ["N", 0.6772, 0.3225, 0.7149], ["O", 0.3197, 0.364, 0.4603], ["N", 0.9594, 0.421, 0.0818], ["Nb", 0.5921, 0.263, 0.1606], ["O", 0.8744, 0.9697, 0.9861], ["Nb", 0.3801, 0.6377, 0.8717], ["Nb", 0.8523, 0.8129, 0.0084], ["O", 0.9494, 0.1514, 0.0738], ["Hf", 0.1326, 0.1267, 0.0487], ["N", 0.045, 0.1376, 0.8606], ["O", 0.1476, 0.8381, 0.4841], ["O", 0.3066, 0.7806, 0.9144], ["O", 0.0018, 0.77, 0.9355], ["Nb", 0.2707, 0.5483, 0.1737], ["O", 0.1433, 0.9506, 0.9978], ["O", 0.8797, 0.6521, 0.0876], ["Nb", 0.9904, 0.563, 0.1687], ["Nb", 0.1451, 0.8342, 0.8897], ["O", 0.7706, 0.8379, 0.1613]]}, "run_times": ["r²SCAN and HSE06 on the channel's crystal in our DFT code (4 atoms): 11 s on 16 vCPUs (Intel Xeon).", "melt and quench of the insulator on the channel with PET-MAD, 10 runs (284 atoms): 908 to 1,603 s each on 16 vCPUs (AMD EPYC).", "r²SCAN relaxation of the stack in our DFT code, 10 runs (374 atoms): 528 to 2,348 s each on 16 vCPUs (Intel Xeon).", "melt, quench and vibrations of the glass with PET-MAD, on its energy's gradient, 6 runs (99 atoms): 1,814 to 4,897 s each on 4 vCPUs (AMD EPYC, Intel Xeon).", "r²SCAN relaxation of the glass in our DFT code, 6 runs (99 atoms): 146 to 607 s each on 16 vCPUs (AMD EPYC, Intel Xeon).", "levels of the glass in our DFT code, once with HSE06 and twice with dielectric-dependent PBE0, 6 runs (99 atoms): 268 to 704 s each on 16 vCPUs (AMD EPYC, Intel Xeon)."]}